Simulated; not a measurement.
{"formula": "AgScS2", "space_group": "P-3m1", "property": "point defect", "of": {"defect": "Mg on Sc's site"}, "method": {"name": "r²SCAN supercell at one k-point, searched from several starting structures in PBEsol, corrected for its size, and set against HSE06's band edges", "program": "VASP 6.6.1, with our DFT code for the band edges and the permittivity, and pydefect 0.10.1 for the correction", "known_error": "Twenty-four acceptors' levels were 0.26 eV from measured ones on average, and mostly too deep; formation energies were 0.5 eV off for Schottky and Frenkel pairs, nearly all in halides, and a like calculation of neutral oxygen vacancies was 0.8 eV off."}, "notes": ["Charges from +1 to −1 were calculated, in a supercell of 48 atoms whose images lie 9.8 Å apart. There, at one mean-value k-point, away from Γ, VASP relaxed nine defect structures with PBEsol, and then, with r²SCAN, the best at each charge that the defect held. A relaxation stops, often at its first step in the second functional, once it is predicted to gain under 4 meV more in the first or 8 meV in the second, and that gain is counted. One that runs out of steps may have up to 50 meV left. The size correction (after Kumagai and Oba) uses a static permittivity of 15 to 30 by axis.", "Only the nearest neighbours are listed, so longer bonds may be left out.", "The remaining notes are on the crystal's structure and ground state.", "r²SCAN puts Cu's and Ag's filled d levels too high, so such a compound's gap is typically 0.6 to 1.1 eV too narrow, and can close."], "caution": "Some of these results are doubtful; see the notes after them.", "structure": {"cell": {"a": 3.718, "c": 6.434}, "sites": [["Ag", "1a", 0, 0, 0], ["Sc", "1b", 0, 0, 0.5], ["S", "2d", "1/3", "2/3", 0.2739]], "relaxed_in": "r²SCAN", "starting_structure": "a calculated one from the Open Quantum Materials Database"}, "values": {"host_band_gap_eV": 1.94, "stable_charges": [0, -1], "transition_levels": [{"charges": "0/-1", "above_valence_band_eV": 0.01, "below_conduction_band_eV": 1.92, "kind": "shallow acceptor"}], "formation_energy_with_fermi_level_at_valence_band_top_eV": {"+1": 1.87, "0": 1.16, "-1": 1.18}, "formation_energy_with_fermi_level_in_mid_gap_eV": 0.21, "growth_for_these_energies": {"favours_the_defect": "most", "chemical_potentials_from_elements_at_0_K_eV": {"Mg": -3.38, "Sc": -5.46}, "in_equilibrium_with": ["solid Ag₂S from the Materials Project", "solid AgS₂ (structure by analogy)", "solid MgSc₂S₄ from the Materials Project"]}}, "ground_state": {"method": "r²SCAN", "program": "our DFT code", "energy_above_hull_meV_per_atom": 0, "magnetic_order": "none"}, "notes_on_the_results": {"notes": ["Aligned by the mean electrostatic potential, HSE06's valence-band top lies 0.39 eV below r²SCAN's, and its conduction-band bottom 0.26 eV above r²SCAN's, whose gap is 1.29 eV with the supercell's settings. Unless it is said below, a deep level stays put while those edges move, so its depth changes by that edge's shift.", "The level (0/−1) is shallow: no deeper state of its hole was found by a search that began in PBEsol, and a hydrogen-like model with a calculated band mass of 0.51 free-electron masses binds it by roughly 0.012 eV. No positive state was found to be stable in the gap (though the crossing (+1/−1) lies only 0.35 eV inside the valence band).", "At a charge of −1, it has 6 S at 2.61 Å, where Sc had 6 S at 2.59 Å.", "At a charge of +1 it or the atoms near it can rearrange, but the best such structure that was found misses being stable by 0.70 eV where it comes nearest: it has 6 S at 2.41 to 2.72 Å, where Sc had 6 S at 2.59 Å, and lies 0.5 Å off the site, and 2 S atoms have moved 0.7 Å towards the defect's site, and two S have formed a bond of 2.19 Å.", "With the Fermi level less than 0.76 eV below the conduction-band bottom its energy is below zero, so it would form until it had pushed the Fermi level back.", "Another form of this crystal is 4 meV per atom lower, so this one may be unstable to a distortion that this supercell can't hold."]}, "run_times": {"this_property": ["Our DFT code, r²SCAN single point (4 atoms, 144 k-points): 7 s on 4 vCPUs (Intel Xeon).", "Our DFT code, HSE06 single point with band energies (4 atoms, 243 k-points, bands at 3 k-points): 30 s on 16 vCPUs (Intel Xeon).", "Our DFT code, r²SCAN single point with band energies (4 atoms, 288 k-points, bands at 4 k-points): 8 s on 4 vCPUs (Intel Xeon).", "Our DFT code, r²SCAN DFPT Γ-point phonons, permittivity and Born charges with their ground state (4 atoms, 243 k-points, further k-points of its own for the field's response): 41 s on 4 vCPUs (AMD EPYC).", "Our DFT code, r²SCAN DFPT Γ-point phonons with their ground state (4 atoms, 972 k-points): 13 s on 16 vCPUs (AMD EPYC).", "pydefect, finite-size charge corrections, 9 runs: 2 to 3 s each on 4 vCPUs (AMD EPYC), summing to 20 s.", "Its runs, timed or not, include those on the perfect crystal, and any on an element, but not those behind its hull of competing phases."]}}